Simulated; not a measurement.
{"formula": "PdSbTe4", "space_group": "P2/m", "property": "electric field gradients and quadrupole couplings", "method": {"name": "r²SCAN+rVV10", "program": "our DFT code", "known_error": "In our tests on 74 crystals, 83 quadrupole couplings of various elements lay typically 10% from the measured ones, and within 25% four times in five, though small ones can be far off."}, "notes": ["The gradients are for atoms at rest. Vzz is the tensor's principal value of largest size. A coupling is the size of eQVzz/h, for the isotope's tabulated quadrupole moment Q (Stone, IAEA, INDC(NDS)-0833, 2021). A site's number counts its element's sites in the structure's order.", "Spin–orbit coupling is left out, which can move the gradients at and beside Sb and Te. In our tests it moved some heavy elements' by next to nothing, and Bi's in Bi₂Se₃ by over half.", "The gradient at Pd is what is left of large parts that cancel. In our repeats of gradients over 0.3 × 10²¹ V/m² that passed our other checks, our DFT code's and VASP's sizes differed by over a quarter at 3 of 36 sites of Pd and 12 of 55 of Pt."], "caution": "Some of these results are doubtful; see the notes after them.", "structure": {"cell": {"a": 5.549, "b": 4.135, "c": 7.256, "beta": 91.07}, "sites": [["Pd", "1a", 0, 0, 0], ["Sb", "1f", 0, 0.5, 0.5], ["Te", "2m", 0.3017, 0, 0.3111], ["Te", "2n", 0.2655, 0.5, 0.8632]], "relaxed_in": "r²SCAN+rVV10", "starting_structure": "a calculated one from the Alexandria database"}, "values": {"sites": {"Pd": {"Vzz_1e21_V_per_m2": 1.56, "asymmetry": 0.12, "isotope": "105Pd", "quadrupole_coupling_size_MHz": 24.9, "highest_NQR_line_MHz": 7.45}, "Sb": {"Vzz_1e21_V_per_m2": 5.31, "asymmetry": 0.83, "Vzz_axis": "at 86° to its shortest bond (to Te)", "isotope": "121Sb", "quadrupole_coupling_size_MHz": 69.7, "highest_NQR_line_MHz": 19.0}, "Te1": {"Vzz_1e21_V_per_m2": -7.26, "asymmetry": 0.27}, "Te2": {"Vzz_1e21_V_per_m2": -11.2, "asymmetry": 0.39}}}, "ground_state": {"method": "r²SCAN+rVV10", "program": "our DFT code", "energy_above_hull_meV_per_atom": 49, "magnetic_order": "none"}, "notes_on_the_results": {"notes": ["By Löwdin's projections, Sb's p orbital along the axis of Vzz holds 0.94 electrons, and the two across it 0.98 each on average. These counts move charge from anions to cations, so they compare only between sites with like neighbours, and to about 0.03 electron. In our tests an imbalance of under 0.2 electron followed the gradient poorly.", "At Pd, Te1 and Te2, a coarser mesh of k-points may change the gradient by up to a quarter, or by 0.04 × 10²¹ V/m² where it is small.", "Where the asymmetry is near 1, Vzz's sign and axis say little."]}, "run_times": {"this_property": ["Our DFT code, r²SCAN+rVV10 single point with electric field gradients, 2 runs (6 atoms): 16 s (1,134 k-points) and 29 s (2,340 k-points) on 16 vCPUs (AMD EPYC).", "Our DFT code, r²SCAN+rVV10 single point (6 atoms, 540 k-points): 11 s on 16 vCPUs (AMD EPYC).", "Together these used 15 vCPU-minutes."]}}